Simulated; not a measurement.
{"formula": "Ba6Ge25", "space_group": "P4_132", "property": "a calculation that gave no result", "of": "relaxed structure and ground state", "method": {"name": "vdW-DF-cx", "program": "VASP 6.6.1", "in_general": "The crystal is relaxed with density functional theory in VASP, a plane-wave PAW code, using vdW-DF-cx, a nonlocal van der Waals functional, with spin. DFT starts from a learned potential's guess (PET-MAD or PET-OMat) where that lies near the starting structure, and from the starting structure too where the guess goes far. A few collinear magnetic orders are tried wherever a moment survives, and the relaxation keeps the starting symmetry unless such an order lowers it. All this is at 0 K, for perfectly ordered crystals, without zero-point energy, spin–orbit coupling or a Hubbard U. VASP gives the energies, forces and stresses, and our own optimiser moves the atoms and the cell, with the stress corrected for the finite cutoff."}, "notes": ["Its times may leave out other runs that it had begun."], "structure": {"relaxed_in": null, "starting_structure": "a measured one from the Crystallography Open Database", "before_relaxation": {"space_group": "P4_132", "cell": {"a": 14.556}, "sites": [["Ba", "4a", 0.375, 0.375, 0.375], ["Ba", "8c", 0.0607, 0.0607, 0.0607], ["Ba", "12d", 0.125, 0.1887, 0.4387], ["Ge", "8c", 0.2182, 0.2182, 0.2182], ["Ge", "8c", 0.8249, 0.8249, 0.8249], ["Ge", "12d", 0.125, 0.8309, 0.0809], ["Ge", "24e", 0.0001, 0.2962, 0.0429], ["Ge", "24e", 0.0101, 0.3767, 0.3147], ["Ge", "24e", 0.0834, 0.5847, 0.6468]]}}, "notes_on_the_results": {"notes": ["It was stopped before it finished."]}, "run_times": {"this_calculation": ["The learned potential PET-MAD, first guess at the structure, which DFT may not use (124 atoms): 21 s on 4 vCPUs (AMD EPYC).", "VASP, vdW-DF-cx single point (124 atoms, 4 k-points, spin-polarised, light settings): 93 min on 32 vCPUs (AMD EPYC).", "The learned potential PET-OMat, finite-difference Hessian to precondition DFT's relaxation (124 atoms): 18 s on 4 vCPUs (AMD EPYC).", "VASP, vdW-DF-cx relaxation, unfinished (124 atoms, 2×2×2 k-mesh): 10 h on 32 vCPUs (AMD EPYC).", "Together these used 370 vCPU-hours."]}}